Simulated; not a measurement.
{"film": "amorphous InGaZnO₄", "defect": "an oxygen vacancy", "method": "Plane-wave PAW DFT in VASP 6.6.1, with the potentials In_d, Ga_d_GW, Zn, O and H, at 450 eV, in a periodic amorphous cell of about 72 metal atoms, made self-consistent at the one k-point (¼, ¼, ¼). Each run begins with a rough one in PBEsol, which in a charged cell gives a BRMIX warning, as it starts from neutral atoms. Every run is a single point at a structure that r²SCAN relaxed in our DFT code, in a cell that a learned potential had quenched. A defect's structure is a minimum from a search about one site. It needn't be the lowest there, nor its charge the stable one. The cell has one defect for about 100 O, and a uniform background cancels any charge. Its O are matched to the perfect film's by the least movement, which also names any vacant site, and a distance from the defect is from the nearest of that site and its H. The O K edge is the absorption of X-rays by one O's 1s electron, in the dipole approximation, as the mean of three polarisations. The cell is made self-consistent, without spin, with a whole 1s electron or half of one taken from that O and from the cell, in the meta-GGA r²SCAN or LAK. With that density held, the empty levels are found at four special k-points. A line's energy is its level, plus the cost in total energy of the whole hole in the same functional, plus one constant for each method, which puts crystalline ZnO's highest peak at 537.6 eV, the median of seven published spectra, which span 1.1 eV. Lines are Gaussians, 1 eV wide at half height, and there are no vibrations or excitations of a second electron. Everything is for 528 to 548 eV. The edge is where the cross-section first reaches 0.25 Mb, the mean energy is weighted by it, and a peak is a maximum that stands out by 3% of the highest. An initial-state shift is the depth of r²SCAN's 1s level with no hole, less the mean in the perfect cell. For that, the levels of the half of the atoms that lie furthest from the defect are aligned with the perfect cell's. The O is the hydroxyl's, or at a vacancy the one within 4 Å whose level the vacancy changes most, up or down. It's compared with the O at the same site of the perfect film. A film's spectrum would be the mean over all its O. The initial-state shifts aren't corrected for the charged defect's periodic images or background. In, Ga and Zn count as bonded to O within 2.65, 2.35 and 2.5 Å, and to H within 2.45, 2.2 and 2.25, and H to O within 1.3.", "film's_making": "The film is modelled by 8 cubic, periodic and stoichiometric cells of 168 atoms, with no surface and no hydrogen of their own. A learned potential cooled each from a melt, at 10 K/ps from 1,900 to 700 K, at no pressure. r²SCAN relaxed the cells to zero pressure, though a cube keeps a shear stress of about 1 GPa, and aged them: it put a vacancy (neutral, and +2) or a proton at each O, or a hydride beside each metal atom, relaxed, undid that and relaxed again, and kept any form that was over 0.04 eV lower with no O–O or metal–metal bond. A wider search can still find lower ones. A sputtered or ALD film isn't made so, and its structure may differ.", "known_errors": "At three sites in r²SCAN with a whole hole, a 3×3×3 mesh in place of the four k-points changed the cross-section by 1% on average, and moved the edge and peaks by at most 0.1 eV, though a faint peak can come or go. No larger cell was tried, and no second code has repeated a spectrum.", "lab_check": "Six measured peaks of crystalline β-Ga₂O₃, In₂O₃ and Mg(OH)₂ were compared with our nearest ones. On the scale that we had fixed beforehand, from the highest peaks of ZnO and MgO, r²SCAN's with a whole hole were 1.0 eV off on average, or 30% of the peaks' spacing, which misses our bar of 15%. That matched different peaks of MgO, so after seeing the spectra we set the scale here on ZnO alone. On it the miss is 0.5 eV (15%) with a whole hole in either functional, which is no fresh test. Half a hole does as well on the oxides, but gives no separate first peak in the hydroxide. The heights weren't checked, and we found no measured spectrum of a film like these or of a defect.", "series": "O K edges: oxygen vacancies in amorphous InGaZnO₄", "cell": {"name": "cell 7, site 145", "atoms_with_no_defect": "In24 Ga24 Zn24 O96", "side_Å": 12.85, "film's_density_g/cm³": 5.84}, "charge": "+2", "metals_about_the_vacant_site_in_the_perfect_film": "In2Ga2", "atoms_within_4_Å_of_the_defect_or_described_below,_by_their_numbers_in_this_cell,_xyz_in_Å": "the vacant site: 0.00 0.00 0.00; Ga 45: -0.42 -0.93 -1.97; In 10: -0.45 -1.89 1.27; Ga 35: 1.56 1.04 1.39; O 113: -1.83 -0.46 1.65; O 102: -0.89 -2.28 -0.75; O 108: 0.05 0.73 -2.57; In 21: -2.66 0.29 -0.02; O 86: 0.90 -0.48 2.54; O 98: -0.01 1.92 1.95; O 138: 2.79 -0.17 0.43; O 156: 1.93 2.23 -0.12; Zn 58: 1.11 2.09 -1.81; O 153: -2.25 -0.37 -2.00; O 101: -2.10 2.32 -0.14; O 75: 1.28 -1.61 -2.43; Zn 67: 2.73 -1.53 -1.08; Zn 55: -0.83 0.60 3.17; O 145: 1.20 -3.00 1.69; Zn 52: -0.91 3.42 1.01", "about_this_form": ["The perfect film here is a lower form of the cell, to which the search for this defect led.", "The film doesn't go back once this defect is undone, so its changes include a lasting rearrangement."], "O": "atom 102", "is": "the most changed O within 4 Å", "neighbours_(and_how_many_O_each_metal_has)": "Ga at 1.87 Å (4 O), Ga at 1.92 Å (4 O), In at 2.11 Å (5 O)", "from_the_defect_Å": 2.56, "in_the_perfect_film": "Ga at 1.84 Å (4 O), Ga at 1.95 Å (5 O), In at 2.12 Å (6 O)", "moved_from_there_Å": 0.17, "initial-state_shift_in_r²SCAN_eV": 0.76, "of_which_the_change_from_the_perfect_film_eV": 0.82, "absorption_in_the_perfect_film": {"cross-section_in_Mb_at_every_0.5_eV_from_528_eV": {"r²SCAN, whole hole": "0.00 0.00 0.00 0.00 0.00 0.00 0.02 0.07 0.21 0.41 0.63 0.84 0.94 0.99 0.91 0.74 0.68 0.71 0.76 0.77 0.69 0.58 0.56 0.56 0.56 0.57 0.61 0.67 0.66 0.58 0.54 0.49 0.40 0.36 0.36 0.35 0.34 0.31 0.27 0.30 0.35", "r²SCAN, half a hole": "0.00 0.00 0.00 0.00 0.00 0.02 0.05 0.14 0.24 0.36 0.50 0.67 0.90 1.02 0.90 0.79 0.81 0.85 0.92 0.92 0.79 0.72 0.69 0.69 0.67 0.67 0.76 0.82 0.80 0.76 0.73 0.60 0.52 0.49 0.46 0.44 0.40 0.34 0.32 0.35 0.39", "LAK, whole hole": "0.00 0.00 0.00 0.00 0.00 0.00 0.02 0.09 0.24 0.44 0.65 0.83 0.92 0.95 0.86 0.71 0.67 0.71 0.75 0.75 0.64 0.54 0.53 0.53 0.52 0.54 0.57 0.64 0.65 0.58 0.53 0.49 0.41 0.35 0.35 0.36 0.35 0.31 0.28 0.31 0.36"}, "peaks_in_eV_(and_Mb)": {"r²SCAN, whole hole": "534.5 (0.99), 537.4 (0.78), 541.6 (0.68)", "r²SCAN, half a hole": "534.4 (1.02), 537.2 (0.94), 541.5 (0.83)", "LAK, whole hole": "534.4 (0.96), 537.2 (0.76), 541.8 (0.66)"}, "edge_eV": {"r²SCAN, whole hole": 532.1, "r²SCAN, half a hole": 532.05, "LAK, whole hole": 532.01}, "mean_energy_eV": {"r²SCAN, whole hole": 538.81, "r²SCAN, half a hole": 539.16, "LAK, whole hole": 538.8}}, "absorption_with_the_defect": {"cross-section_in_Mb_at_every_0.5_eV_from_528_eV": {"r²SCAN, whole hole": "0.00 0.00 0.00 0.00 0.00 0.01 0.07 0.16 0.32 0.60 0.84 0.97 0.87 0.73 0.71 0.72 0.73 0.72 0.67 0.70 0.77 0.72 0.55 0.46 0.45 0.45 0.47 0.51 0.55 0.60 0.62 0.55 0.47 0.41 0.38 0.40 0.41 0.39 0.35 0.31 0.30", "r²SCAN, half a hole": "0.00 0.00 0.00 0.00 0.00 0.02 0.09 0.22 0.39 0.53 0.75 0.90 0.80 0.75 0.78 0.82 0.86 0.85 0.82 0.91 1.00 0.87 0.68 0.59 0.54 0.51 0.55 0.61 0.67 0.73 0.72 0.66 0.57 0.50 0.51 0.52 0.49 0.44 0.39 0.35 0.37", "LAK, whole hole": "0.00 0.00 0.00 0.00 0.00 0.02 0.09 0.17 0.36 0.64 0.83 0.92 0.81 0.71 0.71 0.71 0.71 0.69 0.66 0.69 0.74 0.65 0.50 0.43 0.44 0.43 0.46 0.50 0.53 0.57 0.60 0.53 0.46 0.40 0.38 0.39 0.41 0.39 0.34 0.30 0.30"}, "peaks_in_eV_(and_Mb)": {"r²SCAN, whole hole": "533.5 (0.98), 538.1 (0.78), 542.9 (0.62), 545.9 (0.41)", "r²SCAN, half a hole": "533.5 (0.90), 536.2 (0.86), 538.0 (1.00), 542.7 (0.73)", "LAK, whole hole": "533.5 (0.92), 538.0 (0.74), 542.9 (0.60), 546.0 (0.41)"}, "edge_eV": {"r²SCAN, whole hole": 531.84, "r²SCAN, half a hole": 531.59, "LAK, whole hole": 531.76}, "mean_energy_eV": {"r²SCAN, whole hole": 538.76, "r²SCAN, half a hole": 539.03, "LAK, whole hole": 538.72}}, "change_from_the_perfect_film_eV": {"edge": {"r²SCAN, whole hole": -0.26, "r²SCAN, half a hole": -0.46, "LAK, whole hole": -0.25}, "mean energy": {"r²SCAN, whole hole": -0.05, "r²SCAN, half a hole": -0.13, "LAK, whole hole": -0.08}}, "run_times": ["r²SCAN ground state, with core levels and field gradients, in VASP, 2 runs (167 to 168 atoms): 545 to 652 s each on 16 vCPUs (AMD EPYC, Intel Xeon).", "r²SCAN single point with a core hole, and its absorption at that density, in VASP, 2 runs (167 to 168 atoms): 2,181 to 2,946 s each on 16 vCPUs (AMD EPYC).", "r²SCAN single point with half a core hole, and its absorption at that density, in VASP, 2 runs (167 to 168 atoms): 1,913 to 2,347 s each on 16 vCPUs (AMD EPYC, Intel Xeon).", "LAK single point with a core hole, and its absorption at that density, in VASP, 2 runs (167 to 168 atoms): 2,193 to 2,235 s each on 16 vCPUs (AMD EPYC).", "LAK ground state, with core levels and field gradients, in VASP, 2 runs (167 to 168 atoms): 736 to 915 s each on 16 vCPUs (Intel Xeon)."]}